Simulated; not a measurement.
{"formula": "TiIrZn2", "space_group": "Pmmn", "property": "Bader charges", "method": {"name": "r²SCAN, with Bader's analysis of the density", "program": "our DFT code", "known_error": "In our tests on over 100 crystals, our DFT code's and VASP's mean charges of an element differed by 0.01 e in the median, and by about 0.3 e at most, in perchlorates, where our DFT code's match a calculation with all the electrons."}, "notes": ["A Bader charge is not an oxidation state: in a salt it's usually smaller, and in an alloy it also counts how the atoms share the space.", "Our own script averages the atoms' charges, and gives any maximum of the density on a bond between two like atoms of a non-metal or metalloid to those atoms.", "Electrons between the atoms, as in an electride, count as an atom's unless the density has a maximum there.", "The values leave out spin–orbit coupling."], "values": {"mean_charges_e": {"Ti": 1.46, "Ir": -1.55, "Zn": 0.04}, "mean_basin_volumes_Å3": {"Ti": 9.7, "Ir": 21.5, "Zn": 12.9}}, "structure": {"origin_choice": 2, "cell": {"a": 4.393, "b": 5.498, "c": 4.715}, "sites": [["Ti", "2a", 0.25, 0.25, 0.1269], ["Ir", "2b", 0.25, 0.75, 0.1664], ["Zn", "4e", 0.25, 0.5072, 0.6528]], "relaxed_in": "r²SCAN", "starting_structure": "a calculated one from the Alexandria database"}, "ground_state": {"method": "r²SCAN", "program": "our DFT code", "energy_above_hull_meV_per_atom": 5, "magnetic_order": "none"}, "run_times": {"this_property": ["Our DFT code, r²SCAN single point with Bader charges (8 atoms, 784 k-points): 46 s on 4 vCPUs (AMD EPYC)."]}}